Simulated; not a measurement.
{"formula": "Ta3S5", "space_group": "P1", "property": "Seebeck coefficient against doping and temperature", "of": {"carriers": "electrons"}, "method": {"name": "Boltzmann equation at a constant relaxation time, on HSE06's bands with spin–orbit coupling, as our own script fitted them to its levels and r²SCAN's", "program": "The DFT code and BoltzTraP2 26.3.1", "known_error": "In our tests on five undoped semimetals at 300 K, it had the wrong sign in two, and missed the measured coefficients by 8 to 79 μV/K, while it gave another, Fe₂VAl, a false gap of about 1 eV. In later tests with the DFT code on ScAs and WSi₂, whose bands overlap by over 1 eV, it had the right signs, and missed their small coefficients by up to 7 μV/K. Our only test on a doped crystal whose bands overlap by over 0.1 eV in r²SCAN was Cu₃SbSe₄, which is really a semiconductor, and there it missed measured coefficients by up to 370 μV/K."}, "notes": ["BoltzTraP2 interpolated the bands from 543 k-points that symmetry leaves distinct, and misses further points near the edges by about 3 meV.", "Each mass is that of one parabolic band with as many electrons and the same conductivity or Seebeck coefficient. Those are of the electrons alone, and count the undoped crystal's own among them.", "The values without an axis are for grains of all orientations side by side. In so low a symmetry the axes are the conductivity's principal ones, which are found anew at each doping and temperature.", "While one sign of carrier conducts, the coefficient depends on how the relaxation time changes with energy, and not on its length. The second set of values has scattering in proportion to the density of states, which in doped crystals missed measurements by more, nearly always falling short, and sometimes had the wrong sign. Among undoped semimetals it had the measured sign in CoSi, NbP, NbAs, TaAs and ScAs, but on r²SCAN's bands not in Fe₂VAl.", "Doping only moves the Fermi level in the static crystal's bands, which is crude at 10²¹ per cm³. Phonon drag and polarons are left out, and whether the crystal can be so doped or so heated isn't calculated."], "caution": "Some of these results are doubtful; see the notes after them.", "values": {"net_doping_per_cm3": [1e+18, 1e+19, 1e+20, 1e+21], "seebeck_coefficient_microvolt_per_K": {"300 K": [1, -13, -82, -25], "600 K": [9, 1, -62, -50], "900 K": [28, 24, -13, -63]}, "seebeck_coefficient_with_scattering_by_density_of_states_microvolt_per_K": {"300 K": [19, 16, 1, 4], "600 K": [39, 37, 24, 12], "900 K": [49, 49, 44, 26]}, "seebeck_coefficient_by_axis_microvolt_per_K": {"best conducting": {"300 K": [19, 2, -85, -32], "600 K": [22, 13, -64, -59], "900 K": [42, 38, -5, -70]}, "second": {"300 K": [-28, -40, -88, -20], "600 K": [-3, -10, -63, -41], "900 K": [23, 20, -14, -56]}, "third": {"300 K": [6, -5, -70, -16], "600 K": [0, -6, -58, -41], "900 K": [4, 1, -28, -58]}}, "conductivity_over_relaxation_time_1e18_per_ohm_m_s": {"300 K": [3.7, 3.7, 5.7, 26], "600 K": [6.5, 6.4, 7.1, 22], "900 K": [9.8, 9.7, 9.7, 19]}, "conductivity_over_relaxation_time_by_axis_1e18_per_ohm_m_s": {"best conducting": {"300 K": [4.7, 4.6, 7.1, 39], "600 K": [8.7, 8.6, 9.3, 33], "900 K": [14, 14, 14, 28]}, "second": {"300 K": [3.4, 3.5, 6.0, 23], "600 K": [6.2, 6.2, 7.1, 20], "900 K": [9.2, 9.1, 9.2, 17]}, "third": {"300 K": [2.9, 2.9, 4.0, 15], "600 K": [4.5, 4.5, 5.0, 14], "900 K": [6.2, 6.2, 6.3, 12]}}, "undoped_seebeck_coefficient_microvolt_per_K": {"300 K": 3, "600 K": 10, "900 K": 29}, "undoped_seebeck_coefficient_with_scattering_by_density_of_states_microvolt_per_K": {"300 K": 19, "600 K": 39, "900 K": 49}, "undoped_seebeck_coefficient_by_axis_microvolt_per_K": {"best conducting": {"300 K": 21, "600 K": 23, "900 K": 43}, "second": {"300 K": -26, "600 K": -2, "900 K": 24}, "third": {"300 K": 8, "600 K": 1, "900 K": 4}}, "undoped_conductivity_over_relaxation_time_1e18_per_ohm_m_s": {"300 K": 3.7, "600 K": 6.5, "900 K": 9.8}, "undoped_conductivity_over_relaxation_time_by_axis_1e18_per_ohm_m_s": {"best conducting": {"300 K": 4.7, "600 K": 8.7, "900 K": 14}, "second": {"300 K": 3.4, "600 K": 6.2, "900 K": 9.2}, "third": {"300 K": 2.9, "600 K": 4.5, "900 K": 6.2}}, "undoped_carriers_of_each_sign_per_cm3": {"300 K": 2.7e+19, "600 K": 6.4e+19, "900 K": 1.2e+20}, "fermi_level_above_the_conduction_band_bottom_eV": {"300 K": [0.04, 0.05, 0.1, 0.29], "600 K": [0.03, 0.03, 0.08, 0.27], "900 K": [0.01, 0.02, 0.05, 0.24]}, "conductivity_mass_in_electron_masses": {"300 K": [0.51, 0.52, 0.58, 1.1], "600 K": [0.68, 0.69, 0.73, 1.3], "900 K": [0.95, 0.96, 1.0, 1.5]}, "seebeck_mass_in_electron_masses": {"300 K": [0.73, 0.75, 0.94, 0.84], "600 K": [0.95, 0.96, 1.0, 0.87], "900 K": [1.0, 1.0, 1.0, 0.89]}, "highest_power_factor_over_relaxation_time_1e10_W_per_m_K2_s": {"300 K": 5.7, "600 K": 10, "900 K": 8.7}, "doping_at_that_power_factor_per_cm3": {"300 K": 3e+20, "600 K": 4e+20, "900 K": 7e+20}, "seebeck_coefficient_at_that_power_factor_microvolt_per_K": {"300 K": -73, "600 K": -89, "900 K": -74}, "overlap_of_these_bands_eV": 0.14}, "structure": {"cell": {"a": 5.796, "b": 7.132, "c": 7.891, "alpha": 108.34, "beta": 97.19, "gamma": 105.59}, "sites": [["Ta", "1a", 0, 0, 0], ["Ta", "1a", 0.0739, 0.3143, 0.78], ["Ta", "1a", 0.1974, 0.3949, 0.3997], ["Ta", "1a", 0.4051, 0.7927, 0.7963], ["Ta", "1a", 0.5998, 0.1948, 0.1924], ["Ta", "1a", 0.8027, 0.5905, 0.5953], ["S", "1a", 0.0356, 0.6508, 0.91], ["S", "1a", 0.1034, 0.9507, 0.6907], ["S", "1a", 0.2348, 0.0425, 0.2973], ["S", "1a", 0.303, 0.3566, 0.093], ["S", "1a", 0.451, 0.4371, 0.7016], ["S", "1a", 0.5007, 0.7469, 0.4939], ["S", "1a", 0.6341, 0.8428, 0.0991], ["S", "1a", 0.7022, 0.1538, 0.8893], ["S", "1a", 0.8192, 0.2231, 0.4875], ["S", "1a", 0.9029, 0.5516, 0.2956]], "relaxed_in": "r²SCAN", "starting_structure": "a guess, made by putting other elements into another crystal's structure, and relaxing or resizing it with learned potentials"}, "ground_state": {"method": "r²SCAN", "program": "dft", "energy_above_hull_meV_per_atom": 0, "magnetic_order": "none"}, "notes_on_the_results": {"notes": ["The bands are r²SCAN's, corrected by a fit to HSE06's own levels at 52 k-points. Near the edges the fit misses a point that is left out of it by about 16 meV, on average.", "The bands have an overlap of 0.14 eV, against an overlap of 0.13 eV in r²SCAN with spin–orbit coupling. A narrow gap or an overlap can change much with the method, and these results with it. HSE06 was made self-consistent on a thin k-mesh, which can widen a narrow gap by about 0.05 eV.", "Within 0.3 eV of their bottom, the conduction bands have minima at a point near k = (0.03, 0.28, −0.6) (2 valleys, with one spin) and at a point near k = (0.03, −0.3, 0.56) (2 valleys, with one spin, 0.09 eV higher). Here k is in the reciprocal axes of the conventional cell. Near the conduction band's bottom the fit misses one of HSE06's own levels by 36 meV, so a valley there may be only the fit's, and the electrons' masses and coefficients may be well off. Valleys with a barrier of under 15 meV between them count as one. Where the coupling parts the spins, a valley that is named for a point may lie beside it.", "If the real crystal has a gap, even HSE06 may leave it too narrow or closed, since the structure was relaxed without one, which can move the bonds that set it.", "The undoped crystal's own electrons and holes change the coefficient by 10 μV/K or more up to 10²⁰ per cm³ at 300 K, up to 10²⁰ at 600 K and up to 10²¹ at 900 K, and the second set's often at heavier doping and lower temperature too. Those values, of which some even have their sign reversed, hang on the overlap, and on giving electrons and holes the same relaxation time.", "The undoped values hang on the overlap, and the coefficient above all on the assumption that electrons and holes have the same relaxation time.", "The highest power factor is sought among the dopings of 10¹⁷ to 10²¹ per cm³ that give the coefficient the carriers' own sign, and leave the Fermi level within 0.5 eV of the overlap. At 300, 600 and 900 K its coefficient is under 100 μV/K in size, so the carriers' own conduction of heat would leave a poor thermoelectric.", "The remaining notes are on the crystal's structure and ground state.", "The ground state's bands, in r²SCAN, touch or overlap only slightly, and that functional can close a real gap."]}, "run_times": {"this_property": ["r²SCAN+SOC single point with band energies, 10 runs (16 atoms, 210 k-points): from 89 s (bands at 14 k-points) to 4.1 min (bands at 89 k-points) on 16 vCPUs (AMD EPYC), summing to 22 min.", "Gaussian-process model of a hybrid's correction to the bands, 4 runs: 3 to 4 s each on 4 vCPUs (AMD EPYC), summing to 14 s.", "HSE06+SOC single point with band energies, 3 runs (16 atoms, 18 k-points, light settings): from 5.5 min (bands at 12 k-points) to 8.0 min (bands at 18 k-points) on 16 vCPUs (AMD EPYC), summing to 19 min.", "BoltzTraP2, band interpolation and Boltzmann transport (16 atoms, 18 bands, 543 irreducible k-points): 7 s on 4 vCPUs (AMD EPYC).", "BoltzTraP2, band interpolation and search for valleys (16 atoms, 18 bands, 543 irreducible k-points): 5 s on 4 vCPUs (AMD EPYC).", "Together these used 11 vCPU-hours."]}}